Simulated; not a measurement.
{"formula": "Eu3Ni4Ga4", "space_group": "I-43m", "property": "altermagnetism and spin splitting", "method": {"name": "r²SCAN", "program": "dft", "known_error": "Its classing of a given order agreed with a second analysis for all 137 antiferromagnets in our tests, so it is as sure as the calculated order and structure."}, "notes": ["The remaining notes are on the crystal's structure and ground state.", "r²SCAN puts Eu's filled 4f levels too high, which narrows the gap of a compound of divalent Eu or closes it, and its volume can be 5% too small.", "A non-collinear magnetic order, of which none was calculated, may be lower.", "r²SCAN can choose the wrong magnetic order in a metal."], "caution": "The crystal's structure or ground state is in some doubt; see the notes after the results.", "structure": {"cell": {"a": 7.412}, "sites": [["Eu", "6b", 0, 0.5, 0.5], ["Ni", "8c", 0.121, 0.121, 0.121], ["Ga", "8c", 0.3038, 0.3038, 0.3038]], "relaxed_in": "r²SCAN", "starting_structure": "a measured one from the Crystallography Open Database"}, "values": {"is_altermagnet": false, "largest_spin_moment_within_a_sphere_μB": 6.77}, "ground_state": {"method": "r²SCAN", "program": "dft", "energy_above_hull_meV_per_atom": 0, "magnetic_order": "antiferromagnetic", "kind_of_order_is_decided_in_this_method": false}, "notes_on_the_results": {"notes": ["In the calculated order, spins are opposed in 1/3 of the Eu–Eu pairs at 3.71 Å and in 2/3 at 5.24 Å. The real crystal's pattern can be another.", "It isn't an altermagnet, since a translation takes one spin's atoms to the other's, which makes the two spins' bands the same at every k-point. None of the orders that were searched is one.", "The remaining notes are on the crystal's structure and ground state.", "The magnetic order is undecided, since the lowest states are too close to rank with confidence."]}}